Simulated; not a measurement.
{"film": "Mo", "face": "Mo(111)", "precursor": "MoO2I2", "co_reactants": ["N2H4"], "about": "A calculated cycle of thermal atomic layer deposition (ALD), in growth on one face of the film itself, so it says nothing of nucleation on another material. Its values are calculated, and use a measurement only where they say so. The precursor and the process may never have been tried, and volatility wasn't calculated. * marks an adsorbed species, (g) a gas and (s) a solid. Formulas show which atoms are joined, and no multiple bonds.", "caveat": "In rev-vdW-DF2's tests of this slab with Cl, CO and an adatom, a finer k-mesh than the energies' moved an energy of adsorption by up to 0.03 eV (1.5%), a wider cell (where the site was the same) by 0.010 eV (0.6%), and more held layers by 0.06 eV (3.7%), where the percentages are of those energies' mean size.", "series": ["Thermal ALD on Mo(111) with N2H4, in which the metal's precursor changes", "Thermal ALD on Mo(111) from MoO2I2, in which the co-reactant changes", "Thermal ALD from MoO2I2 and N2H4, in which the film or its face changes"], "conditions": "MoO2I2 at 10 Pa for 2 s, then N2H4 at 100 Pa for 10 s, each followed by 5 s in vacuum.", "method": {"slab": "The slab was cut from the crystal at rev-vdW-DF2's lattice (a = 3.149 Å), and is 9.7 Å thick, with its lowest 50% of atoms held. In rev-vdW-DF2 its surface energy is 8% above that of the lowest face that was tried, (110).", "dft": "Plane-wave PAW DFT in our DFT code. Each adsorbed fragment and each step was calculated alone on a slab about 11 to 14 Å wide. Learned potentials proposed poses and paths, and rev-vdW-DF2 gave the structures and the adsorbates' harmonic vibrations. r²SCAN+rVV10, optB88-vdW and RPBE are single points on those. optB88-vdW is close kin to rev-vdW-DF2, so their agreement shows little. RPBE has no dispersion, and can leave a molecule unbound on those structures, which acts as a false barrier to its landing, so its kinetics means little for bulky precursors.", "network": "The steps were listed by rule: the loss of each ligand, the scissions of small fragments, chosen transfers of H and of ligands, and the ways to volatile products. A step outside that list may be faster. A metal complex or silane that any of our cycles doses is taken only in the pose in which it lands, even where a step makes it on the face. Some have a form that is lower by 0.2 to about 2 eV, so such a step can be far too slow.", "rates": "Harmonic transition-state theory, on the adsorbates' own modes less a saddle's lowest, with those under 50 cm⁻¹ raised to that, and ideal gases with their full entropy. There's no tunnelling, and equivalent paths count once. Diffusion and a molecule's landing in its adsorbed state are assumed to have no barrier. An atom joins or leaves a solid, with no barrier, as a bare adatom. On a flat face a lone one usually lies well above the solid, so the last ligand may leave more easily at a real step or island. A metal atom can also do so with one of the face's O, as at a kink, and in a further run with one halogen. Either can give etching, which may or may not be real. Where DFT's layers of a compound film's own elements, or of Al or Zn, gather into islands, atoms also pass straight between those and the solids, which can speed etching as well as growth, though a step's values are a lone adatom's. Other atoms first have to leave theirs.", "simulation": "Our own mean-field rate equations, with 15 sites a nm² and nothing fitted to measurements, ran from the clean face for up to 100 cycles. Residues can go on building up for thousands, so even a growth that isn't marked as still changing may later fall, or stop. By-products never return, one with a metal, Si or B but no C or H leaves no faster than its vapour pressure in that functional allows (where it isn't also a reactant, and the calculated solids and 100 Pa of O2 can make it up; RPBE's is often many powers of ten above the others', and can give false etching), and the face keeps its structure. In a cycle, residues stay on top and block the face, and a solid that their chemical potentials favour is only noted. The precursor was also run by itself, on the steps that all its cycles on this face share, and once more with its metal's carbides, nitrides, oxides and phosphides free to grow and one atomic layer of the film within reach. Any carbon of its own can also become graphite, with no barrier, in a third such run, and in no other. In those three its own O, and its N except on a nitride, are crowded as its other fragments are. No other solid has a surface of its own, so the model can miss the growth of an oxide that ends a real window. The cycles ended sooner only where they repeated exactly, or were very slow to integrate. Any others are marked as still changing if their deposit varied by over 5% plus 0.005 atoms a nm² in the last 30, unless they swing. A swing's mean can depend on the time steps. Bare foreign adatoms that are under 1e-20 a site name no solid, unless the face also holds islands of them, or bare carbon chains. A gas whose solids weren't calculated is assumed to have another halide's vapour pressure: MoOI4 takes MoOBr4's. In rev-vdW-DF2 at 300 °C, 37 pairs of one metal's like chlorides, bromides and iodides, of which at least one was under 100 Pa, differed by a mean 0.8 powers of ten (6% of the free energy of vaporisation), and Mo's and Rh's fluorides by up to 4.", "crowding": "A fragment's binding weakens as in DFT's layers of it, or of one with the same two or more atoms other than H, and steeply beyond the densest, which a small cell can make too sharp for a large ligand. Any other, and NH3, is raised by the layer's spreading pressure times its van der Waals footprint, and if it's volatile by at most its binding. Any attraction in DFT's layers is left out, unless single atoms gather into islands. A gas with a calculated vapour pressure counts as volatile above 1e-4 Pa, a sharp switch that can itself start or stop the growth. Only this cycle's own layers lend their curves, so another cycle on this face may crowd the same fragment differently. A molecule that may lie on top of the layer takes almost no room, so one that evaporates slowly can pile up past a layer. A metal complex's saddle is raised as its reactants are, and any other by the mean of its two sides. There are no hydrogen bonds between unlike species, so NH3 and H2O are hindered too much. In 5678 of our rev-vdW-DF2 calculations of a fragment or a saddle in a layer of another, made after this rule was chosen, the mean rise was 0.52 eV, and 0.80 eV by this rule, whose mean error was 0.50 eV (77% of the rises' mean size). 40% of those layers were of O, CO, Cl or F, and 75% on pure metals. A full layer can jam, since a step's products need their whole size in it, which can give a false lack of growth. Growth can be very sensitive to those sizes: making one residue 7% smaller cut one cycle's a hundredfold, and giving fragments that differ only in H their own sizes, in place of one, moved some onsets by over 200 K, in several functionals alike. The model also assumes that H crowds only H, that bare metal atoms crowd only each other, that a co-reactant's own O, N, halogen, Si, B, Al or Zn species crowd only each other (but for O beside a halide or oxide precursor), and that all the rest crowd each other. In DFT's layers those groups do crowd each other. The assumption stands in for a real layer's defects and for reactions on top of it, so the groups' amounts can add up to more than a real face holds. One further run has a single group. MoO and MoOH take MoO2's curve, scaled by their footprints."}, "checks_against_measurements": ["This model missed our pass mark against published processes (70% of each outcome right, and temperatures within 50 K, better than guessing their median and 75% in order). So did an earlier version, whose cases guided its changes. It ran at its own doses, on flat faces, and is fitted to no case, but wasn't built blind to any. Growth counted, self-limited or not, at any temperature that the paper tried, unless one foreign solid stayed favoured. The figures are rev-vdW-DF2's. Its new cases are too few for a pass. Of 6 processes that grew the metal, it grew it in 3, but all of those are just old cases with one more dose. In 6 that grew an oxide or a nitride, it grew no metal, but nothing else either. For 7 precursors, its temperatures of decomposition were a mean 219 K from the published ones (42% of the absolute temperature; +162 K with its sign), or 120 K (23%; +40 K) if their carbon can become graphite, against 85 K for guessing their median. Many of the published ones are only upper bounds, and one is disputed. On the old cases, which are no test of the changes, it grew the metal in 19 of the 24 that did (RPBE in 4, and rev-vdW-DF2 in 2 if every adsorbate crowds every other), and wrongly in 3 of the 11 that didn't. It was off by 78 K (16%; +58 K) in 18 lowest reported temperatures of growth, against 47 K for guessing, and by 267 K (50%; +255 K) in 8 of decomposition, or 126 K (24%; +37 K) with graphite, against 86 K. Temperatures outside 50 to 650 °C count as those ends, and without graphite 9 of the 15 precursors didn't decompose below 650 °C. Most of the processes that grew the metal burn the ligands of Ru, Rh or Ir, and none confirms the model's growth from a chloride, or of a silicide or an aluminide.", "The model also missed our pass mark on published processes for Co, Cu, Ni, Pt, W and four nitrides, with no silicide or aluminide among them. They were listed beforehand, but the model was then changed after runs on closely related cycles, and a few weren't calculated. In rev-vdW-DF2 it grew the metal in 13 of 15 that did (7 if every adsorbate crowds every other, and 4 in RPBE), though two of those were only a Cu precursor's own decomposition. The count stayed at 13 until more of nitrogen's steps were added, which made it 14, but that came after these results had been seen, so the gain is no test. It grew the metal in just 2 of 12 more that had been set aside as poorer tests. It grew a conducting nitride in 2 of 10 that did, and only from 450 °C. Of 28 that gave an oxide, another nitride or nothing, it wrongly grew the conductor in 11 (4 with that crowding), and nothing in 14. With O₂ or O₃ as the only co-reactant, all 12 processes of Co, Cu, Ni and W really gave oxides, but it gave the metal in 7. It was off by a mean 122 K (23% of the absolute temperature; +89 K with its sign) in 11 lowest reported temperatures of growth, most of all on the nitrides, against 79 K for guessing their median. In 11 temperatures of decomposition, many only bounds and none on Cu or Ni, it was off by 264 K (51%; +264 K), or 135 K (26%; +84 K) with graphite, against 66 K. Those figures count as 650 °C the 2 that didn't grow below that, and the 7 that didn't decompose (1 with graphite).", "Against the tabulated enthalpies of 26 whole reactions of 12 precursors (halides, carbonyls and RuO₄), for each molecule of precursor, the mean absolute error was 1.57 eV (47% of the mean size) in rev-vdW-DF2, 1.59 (47%) in r²SCAN+rVV10, 1.94 (57%) in optB88-vdW and 1.76 (52%) in RPBE. Every one was too far uphill in every method, so the methods' spread doesn't show this error. VASP repeated three of them in all but RPBE, and was a further 0.05 to 0.36 eV uphill (2% to 13% of the error). In rev-vdW-DF2, 93 differences between them of over 0.3 eV (5.1 on average) were 15% off, and 95% had the right sign. So rev-vdW-DF2 missed our pass mark (0.5 eV and 15%). For 3 that burn two precursors' ligands, the mean absolute error was 5.53 eV (8.9% of the mean size) in rev-vdW-DF2, 4.46 (7.1%) in r²SCAN+rVV10, 5.67 (9.1%) in optB88-vdW and 4.88 (7.8%) in RPBE. So rev-vdW-DF2 missed our pass mark (the same).", "Against 15 barriers of small molecules on Ru, Rh, Ir and NiAl, derived from measurements (three are those of functionals that match molecular beams, one of them RPBE), the mean absolute error was 0.41 eV (46% of the mean size) in rev-vdW-DF2, 0.50 (55%) in r²SCAN+rVV10, 0.35 (39%) in optB88-vdW and 0.16 (18%) in RPBE. On average rev-vdW-DF2 put the 7 from the gas 0.56 eV (77%) too low, the 5 splittings on the surface 0.29 eV (31%) too low and the 3 recombinations 0.28 eV (22%) too high. In rev-vdW-DF2, 29 differences between them of over 0.2 eV (0.87 on average) were 58% off, and 86% had the right sign. So rev-vdW-DF2 missed our pass mark (0.2 eV and 25%, with differences under 50% off and 85% right in sign). RPBE met it. Trends between faces are barely tested. No measured case had a halogen, a precursor or a large ligand, or was on Mo or a silicide.", "Against 9 binding energies of H, O and small molecules on Ru, Rh and Ir, derived from measurements, the mean absolute error was 0.33 eV (29% of the mean size) in rev-vdW-DF2, 0.49 (43%) in r²SCAN+rVV10, 0.33 (29%) in optB88-vdW and 0.29 (25%) in RPBE. In rev-vdW-DF2, all of them were too strong. RPBE's error is mostly that of NH₃ and two alkanes, which it binds too weakly or not at all. In rev-vdW-DF2, 7 differences between them of over 0.2 eV (0.61 on average) were 25% off, and 100% had the right sign. So rev-vdW-DF2 missed our pass mark (0.2 eV and 25%, with differences under 50% off and 85% right in sign). Trends between faces are barely tested. No measured case had a halogen, a precursor or a large ligand, or was on Mo or a compound."], "this_network": {"fragments": 37, "steps": {"with a saddle": 54, "with no saddle on their lowest proposed path": 3, "with an estimated top": 1, "dropped, since a fragment of theirs falls apart by itself": 7}, "layers": 11}, "how_steps_are_given": "Each functional's list is the reaction energy and the barrier (electronic, in eV), and log10 of the rate constant per second at 200, 300 and 400 °C. All are for the bare face, and count from reactants that lie apart, so crowding changes them. A rate is the constant times each reactant's coverage, and a landing's is for one site at its dose's pressure. The bonds and the prefactor are rev-vdW-DF2's, and the prefactor goes with the electronic barrier at 300 °C. The lists of fastest steps rank only scissions, chosen transfers and desorption, and not additions or most other reverse steps, which may be faster.", "cycle": {"simulation": "rev-vdW-DF2's at 425 °C", "outcome": "self-limited growth, with solid MoO2 favoured; the precursor by itself deposits more if its residues can form MoO2", "its last cycle's balance for each Mo atom, to two figures, without traces but with side reactions, which an endless supply of gas can make huge": "MoO2I2(g) + 66000 N2H4(g) → Mo(s) + 130000 H2(g) + 0.94 I2(g) + 66000 N2(g) + 0.1 NH3(g) + 2 H2O(g) + 0.13 I(g)", "doubt": "For its gases to leave at 425 °C, the model's crowding has to weaken their binding: I2's by at least 3.0 eV. On a real face they may stay, or react in another way.", "route": "One closed route along that cycle's net flows, for one unit of Mo. Others run beside it, so its net reaction needn't be the balance.", "net": {"reaction": "MoO2I2(g) + 2 N2H4(g) → Mo(s) + 2 H2(g) + I2(g) + 2 N2(g) + 2 H2O(g)", "electronic energy, and free energy at 200, 300 and 400 °C with each gas at 1 bar, in eV": {"rev-vdW-DF2": [0.17, -2.88, -3.39, -3.91], "r²SCAN+rVV10": [0.38, -2.67, -3.18, -3.69], "optB88-vdW": [0.19, -2.86, -3.37, -3.88], "RPBE": [0.09, -2.96, -3.47, -3.99]}, "agreement": "The functionals agree on the sign at 300 °C, where they differ by up to 0.29 eV, or 9% of its mean size.", "by_other_methods": {"about": "Enthalpy at 298 K, partly from measurement. The gases and the solid's free atoms are in each method, in Gaussians, with rev-vdW-DF2's vibrations. The atoms condense by their elements' measured enthalpies of sublimation (CRC Handbook, 2000), and a compound forms from its elements in rev-vdW-DF2. It has no spin–orbit coupling, whose lowering of a heavy atom would put deposition further downhill. No rate or simulation uses it. Against the tabulated enthalpies of 12 reductions of gaseous halides and oxides by H₂, the mean absolute error was 0.46 eV (20% of the mean size) in ωB97M-V, 0.55 (23%) in ωB97M(2) and 0.35 (15%) in CCSD(T). So ωB97M-V missed our pass mark (0.5 eV and 15%). On the 26 reactions by which the slabs' methods were checked, the mean absolute error was 0.72 eV (21% of the mean size) in ωB97M-V, 0.85 (25%) in ωB97M(2) and 0.32 (9.4%) in CCSD(T). On the 3 that burn ligands, the mean absolute error was 1.68 eV (2.7% of the mean size) in ωB97M-V, 1.68 (2.7%) in ωB97M(2) and 0.32 (2.1%) in CCSD(T) (on the 1 that gave a value). No scored case had Rh or Ir.", "enthalpy_at_25_°C_eV": {"CCSD(T)": -2.29, "ωB97M-V": -2.56, "ωB97M(2)": -1.69}}}, "doses": [{"dose": "MoO2I2", "sum": "MoO2I2(g) → MoO2* + I2(g)", "steps": [{"step": "MoO2I2(g) → MoO2I2*", "rev-vdW-DF2": [-7.29, 0.0, 3.6, 3.6, 3.5], "r²SCAN+rVV10": [-8.03, 0.0, 3.6, 3.6, 3.5], "optB88-vdW": [-7.18, 0.0, 3.6, 3.6, 3.5], "RPBE": [-5.27, 0.0, 3.6, 3.6, 3.5]}, {"step": "MoO2I2* → MoO2I* + I*", "rev-vdW-DF2": [-0.15, 0.49, 7.0, 7.9, 8.6], "r²SCAN+rVV10": [-0.19, 0.58, 6.1, 7.1, 7.9], "optB88-vdW": [-0.16, 0.53, 6.6, 7.6, 8.3], "RPBE": [-0.24, 0.5, 6.9, 7.8, 8.5], "bonds_at_the_saddle": "Mo–I 4.34 Å", "log10_prefactor": 12.2}, {"step": "MoO2I* → MoO2* + I*", "note": "Its lowest proposed path had no saddle. Any further barrier is the height of a pose on that path over the lowest one.", "rev-vdW-DF2": [-0.42, 0.0, 13.0, 13.1, 13.1], "r²SCAN+rVV10": [-0.47, 0.0, 13.0, 13.1, 13.1], "optB88-vdW": [-0.42, 0.0, 13.0, 13.1, 13.1], "RPBE": [-0.37, 0.0, 13.0, 13.1, 13.1], "log10_prefactor": 13.1}, {"step": "2 I* → I2(g)", "note": "No minimum was found for I2*, whose pieces stand for it.", "rev-vdW-DF2": [5.34, 5.34, -40.7, -31.0, -24.1], "r²SCAN+rVV10": [5.93, 5.93, -47.1, -36.2, -28.6], "optB88-vdW": [5.34, 5.34, -40.8, -31.0, -24.2], "RPBE": [4.43, 4.43, -31.1, -23.0, -17.4], "log10_prefactor": 15.9}]}, {"dose": "N2H4", "sum": "MoO2* + 2 N2H4(g) → Mo(s) + 2 H2(g) + 2 N2(g) + 2 H2O(g)", "steps": [{"step": "N2H4(g) → N2H4*", "times": "2", "rev-vdW-DF2": [-1.47, 0.0, 5.2, 5.1, 5.1], "r²SCAN+rVV10": [-1.61, 0.0, 5.2, 5.1, 5.1], "optB88-vdW": [-1.46, 0.0, 5.2, 5.1, 5.1], "RPBE": [-0.7, 0.0, 5.2, 5.1, 5.1]}, {"step": "MoO2* → MoO* + O*", "rev-vdW-DF2": [0.47, 1.13, 1.3, 3.4, 4.8], "r²SCAN+rVV10": [0.54, 1.25, 0.0, 2.3, 3.9], "optB88-vdW": [0.49, 1.12, 1.4, 3.5, 4.9], "RPBE": [0.42, 0.93, 3.4, 5.1, 6.3], "bonds_at_the_saddle": "Mo–O 2.90 Å", "log10_prefactor": 13.3}, {"step": "MoO* → Mo(s) + O*, as at a kink, with no saddle by assumption", "reaction_energy_eV": {"rev-vdW-DF2": -0.01, "r²SCAN+rVV10": -0.02, "optB88-vdW": 0.01, "RPBE": 0.3}}, {"step": "N2H4* + O* → NH2NH* + OH*", "times": "2", "rev-vdW-DF2": [-0.53, 0.1, 12.8, 12.8, 12.8], "r²SCAN+rVV10": [-0.64, 0.08, 13.0, 13.0, 12.9], "optB88-vdW": [-0.56, 0.07, 13.0, 13.1, 13.0], "RPBE": [-0.66, 0.0, 13.0, 13.1, 13.1], "bonds_at_the_saddle": "N–H 1.32 Å, H–O 1.20 Å", "log10_prefactor": 13.7}, {"step": "NH2NH* → NH2* + NH*", "times": "2", "rev-vdW-DF2": [-1.98, 0.35, 10.4, 10.9, 11.3], "r²SCAN+rVV10": [-2.1, 0.44, 9.4, 10.2, 10.7], "optB88-vdW": [-1.98, 0.31, 10.8, 11.3, 11.6], "RPBE": [-1.81, 0.34, 10.5, 11.0, 11.4], "bonds_at_the_saddle": "N–N 1.85 Å", "log10_prefactor": 14.0}, {"step": "NH2* + O* → NH* + OH*", "times": "2", "rev-vdW-DF2": [0.34, 0.78, 5.8, 7.0, 7.8], "r²SCAN+rVV10": [0.36, 0.83, 5.3, 6.6, 7.5], "optB88-vdW": [0.38, 0.8, 5.5, 6.8, 7.6], "RPBE": [0.37, 0.75, 6.1, 7.2, 8.1], "bonds_at_the_saddle": "N–H 1.37 Å, H–O 1.22 Å", "log10_prefactor": 13.8}, {"step": "NH* → H* + N*", "times": "4", "rev-vdW-DF2": [-0.36, 0.77, 6.6, 7.8, 8.6], "r²SCAN+rVV10": [-0.41, 0.8, 6.4, 7.6, 8.5], "optB88-vdW": [-0.37, 0.84, 6.0, 7.3, 8.2], "RPBE": [-0.4, 0.75, 6.9, 8.0, 8.8], "bonds_at_the_saddle": "N–H 1.36 Å", "log10_prefactor": 14.6}, {"step": "2 OH* → H2O* + O*", "times": "2", "rev-vdW-DF2": [0.44, 0.44, 8.8, 9.7, 10.4], "r²SCAN+rVV10": [0.56, 0.56, 7.6, 8.7, 9.5], "optB88-vdW": [0.51, 0.51, 8.1, 9.1, 9.9], "RPBE": [0.54, 0.54, 7.8, 8.9, 9.7], "bonds_at_the_saddle": "O–H 1.13 Å, H–O 1.32 Å", "log10_prefactor": 13.6}, {"step": "H2O* → H2O(g)", "times": "2", "rev-vdW-DF2": [0.77, 0.77, 7.4, 8.6, 9.5], "r²SCAN+rVV10": [0.89, 0.89, 6.1, 7.6, 8.6], "optB88-vdW": [0.77, 0.77, 7.4, 8.7, 9.5], "RPBE": [0.41, 0.41, 11.2, 11.8, 12.2], "log10_prefactor": 15.4}, {"step": "2 H* → H2*", "times": "2", "rev-vdW-DF2": [0.9, 1.0, 2.9, 4.7, 6.0], "r²SCAN+rVV10": [1.05, 1.12, 1.6, 3.7, 5.1], "optB88-vdW": [0.91, 1.03, 2.6, 4.5, 5.8], "RPBE": [0.9, 1.0, 2.9, 4.7, 6.0], "bonds_at_the_saddle": "H–H 1.21 Å", "log10_prefactor": 13.5}, {"step": "H2* → H2(g)", "times": "2", "rev-vdW-DF2": [0.22, 0.22, 12.4, 12.7, 12.9], "r²SCAN+rVV10": [0.3, 0.3, 11.6, 12.0, 12.3], "optB88-vdW": [0.19, 0.19, 12.8, 13.0, 13.1], "RPBE": [0.03, 0.03, 13.0, 13.1, 13.1], "log10_prefactor": 14.7}, {"step": "2 N* → N2*", "times": "2", "rev-vdW-DF2": [1.75, 1.91, -6.9, -3.4, -0.9], "r²SCAN+rVV10": [1.78, 1.98, -7.8, -4.1, -1.5], "optB88-vdW": [1.78, 1.94, -7.2, -3.7, -1.1], "RPBE": [1.71, 1.89, -6.8, -3.3, -0.8], "bonds_at_the_saddle": "N–N 1.68 Å", "log10_prefactor": 13.3}, {"step": "N2* → N2(g)", "times": "2", "rev-vdW-DF2": [1.41, 1.41, 1.6, 4.1, 5.9], "r²SCAN+rVV10": [1.54, 1.54, 0.1, 2.9, 4.9], "optB88-vdW": [1.26, 1.26, 3.2, 5.4, 7.0], "RPBE": [0.43, 0.43, 12.0, 12.7, 13.1], "log10_prefactor": 16.5}]}]}, "competing_reactions": {"fastest_steps_of_each_reactant_and_ligand": {"MoO2I2*": [{"step": "MoO2I2* → MoO2* + 2 I*, with no saddle by assumption", "note": "Many starts of MoO2I2* fell apart as they relaxed on the learned potential PET-MAD, so the simulation lets it split and rejoin with no saddle, beside any path that has one. DFT didn't test that.", "reaction_energy_eV": {"rev-vdW-DF2": -0.57, "r²SCAN+rVV10": -0.66, "optB88-vdW": -0.58, "RPBE": -0.61}}, {"step": "MoO2I2* → MoO2I* + I*", "values": "as above"}, {"step": "MoO2I2* → MoOI2* + O*", "rev-vdW-DF2": [0.14, 0.62, 6.5, 7.7, 8.5], "r²SCAN+rVV10": [0.14, 0.7, 5.6, 6.9, 7.9], "optB88-vdW": [0.2, 0.64, 6.3, 7.5, 8.3], "RPBE": [0.33, 0.5, 7.8, 8.7, 9.4], "bonds_at_the_saddle": "Mo–O 2.89 Å", "log10_prefactor": 13.1}, {"step": "MoO2I2* → MoO2I2(g)", "rev-vdW-DF2": [7.29, 7.29, -58.4, -45.0, -35.6], "r²SCAN+rVV10": [8.03, 8.03, -66.3, -51.6, -41.2], "optB88-vdW": [7.18, 7.18, -57.2, -44.1, -34.8], "RPBE": [5.27, 5.27, -36.9, -27.3, -20.5], "log10_prefactor": 19.1}], "N2H4*": [{"step": "N2H4* + O* → NH2NH* + OH*", "values": "as above"}, {"step": "N2H4* → 2 NH2*", "rev-vdW-DF2": [-2.86, 0.26, 11.2, 11.6, 11.9], "r²SCAN+rVV10": [-3.1, 0.33, 10.4, 11.0, 11.3], "optB88-vdW": [-2.92, 0.22, 11.6, 11.9, 12.2], "RPBE": [-2.84, 0.28, 11.0, 11.5, 11.8], "bonds_at_the_saddle": "N–N 1.74 Å", "log10_prefactor": 13.9}, {"step": "N2H4* → NH2NH* + H*", "rev-vdW-DF2": [-1.15, 0.46, 9.6, 10.2, 10.6], "r²SCAN+rVV10": [-1.28, 0.47, 9.5, 10.1, 10.5], "optB88-vdW": [-1.17, 0.5, 9.2, 9.9, 10.3], "RPBE": [-1.06, 0.57, 8.4, 9.2, 9.7], "bonds_at_the_saddle": "N–H 1.32 Å", "log10_prefactor": 14.2}, {"step": "N2H4* → N2H4(g)", "rev-vdW-DF2": [1.47, 1.47, 1.8, 4.4, 6.2], "r²SCAN+rVV10": [1.61, 1.61, 0.4, 3.3, 5.2], "optB88-vdW": [1.46, 1.46, 2.0, 4.6, 6.3], "RPBE": [0.7, 0.7, 10.1, 11.2, 12.0], "log10_prefactor": 17.4}]}, "the_precursor_alone": {"about": "One dose and purge of the precursor on the clean face at 400 °C, in rev-vdW-DF2's simulation.", "gases_given_off_less_taken_up_per_nm2": {"MoO2I2(g)": -9.2, "I2(g)": 9.1, "I(g)": 0.12}, "left_on_each_nm2": {"MoO2*": 6.5, "O*": 3.6, "Mo*": 0.97, "MoO3*": 0.62}, "doubt": "For its gases to leave at 400 °C, the model's crowding has to weaken their binding: I2's by at least 3.1 eV. On a real face they may stay, or react in another way.", "one_of_its_routes": "MoO2I2(g) → MoO2* + I2(g)", "steps": [{"step": "MoO2I2(g) → MoO2I2*", "values": "as above"}, {"step": "MoO2I2* → MoO2I* + I*", "values": "as above"}, {"step": "MoO2I* → MoO2* + I*", "values": "as above"}, {"step": "2 I* → I2(g)", "values": "as above"}]}, "by_thermodynamics": {"about": "Each reactant's most favourable overall reaction by itself or with the film, whatever its rate, among the calculated solids and this network's gases, by rev-vdW-DF2's free energy at 300 °C.", "MoO2I2": {"reaction": "Mo(s) + MoO2I2(g) → MoI2(s) + MoO2(s)", "electronic energy, and free energy at 200, 300 and 400 °C with each gas at 1 bar, in eV": {"rev-vdW-DF2": [-2.69, -1.48, -1.24, -1.01], "r²SCAN+rVV10": [-3.13, -1.92, -1.68, -1.45], "optB88-vdW": [-2.95, -1.74, -1.5, -1.27], "RPBE": [-0.73, 0.47, 0.71, 0.95]}, "agreement": "The functionals disagree on the sign at 300 °C, where they differ by up to 2.39 eV, or 186% of its mean size."}, "N2H4": {"reaction": "4 Mo(s) + N2H4(g) → 2 Mo2N(s) + 2 H2(g)", "electronic energy, and free energy at 200, 300 and 400 °C with each gas at 1 bar, in eV": {"rev-vdW-DF2": [-2.49, -3.43, -3.52, -3.62], "r²SCAN+rVV10": [-2.29, -3.23, -3.32, -3.42], "optB88-vdW": [-2.59, -3.53, -3.63, -3.73], "RPBE": [-1.28, -2.22, -2.32, -2.42]}, "agreement": "The functionals agree on the sign at 300 °C, where they differ by up to 1.31 eV, or 41% of its mean size."}}, "decomposition_in_the_gas": {"method": "Single points in Gaussian bases in our DFT code, on PBE0-D3(BJ) structures, for the single steps that a search with the learned potential OrbMol-v2 found likeliest. Saddles have transition-state theory's rates, and bonds that break without one a ceiling, from rejoining at every collision. The rates are for 10 Pa of the vapour in 100 Pa of N2, and are forward ones alone, so less is lost where the products rejoin. Surfaces, chains and routes of several steps aren't counted, and can be far faster. Against 5 measured rates of silanes' and aluminium alkyls' eliminations at high pressure, the rates were off by a mean factor of 18.1 in ωB97M-V, 19.8 in PBE0-D3(BJ) and 86.0 in r²SCAN-D4. As free-energy barriers, in ωB97M-V, 8 differences between them of over 0.2 eV (0.68 on average) were 29% off, and 100% had the right sign. So ωB97M-V missed our pass mark (tenfold, with differences under 50% off and 85% right in sign). No transition metal's rate was checked, nor the slowing at low pressure. These rates aren't in the simulation.", "MoO2I2": {"fastest_at_400_°C": "MoO2I2 → MoO2I + I", "log10 of a ceiling on the calculated channels' forward rate per second at 200, 300 and 400 °C": {"ωB97M-V": [-12.8, -8.4, -5.3], "PBE0-D3(BJ)": [-15.4, -10.5, -7.0], "r²SCAN-D4": [-16.6, -11.4, -7.8], "ωB97M(2)": [-16.1, -11.0, -7.5], "CCSD(T)": [-15.3, -10.3, -6.9]}}, "N2H4": {"fastest_at_400_°C": "N2H4 → 2 NH2", "doubts": ["The total lacks N2H4 → NHNH + H2, which has no rate but may be faster."], "log10 of a ceiling on the calculated channels' forward rate per second at 200, 300 and 400 °C": {"ωB97M-V": [-16.7, -11.6, -8.0], "PBE0-D3(BJ)": [-16.1, -11.1, -7.6], "r²SCAN-D4": [-13.5, -9.0, -5.9], "ωB97M(2)": [-16.8, -11.7, -8.1], "CCSD(T)": [-15.6, -10.7, -7.3]}}}}, "simulated_growth": {"about": "Simulated every 25 °C. Growth is the metal's atoms a nm² in the last cycle, and counts from 0.15. It's unlimited, as in chemical vapour deposition, if it's over 30 or if a dose of the precursor by itself still deposits over a quarter as much after 200 to 1,900 s of it, on the shared steps, which lack any traps or routes that this cycle's add. That deposit may then still be changing, by tenfold or more. What one reactant deposits otherwise is named at about that share, and etching is a net loss of the metal. Such rates assume an endless supply of gas. Self-limited growth needn't be saturated, since the cycle may clear the residues that stop a reactant by itself. A window is where growth is self-limited, the metal's share of the deposit is within 9 at.% of the film's, the precursor doesn't go on depositing with its residues, and no foreign solid is named. One is named only if it's favoured at the end of every dose (in unlimited growth, of the precursor's), among the elements and the incomplete set of compounds, nearly all binary, that were calculated. The face also has to hold over one atom a nm² of each of its foreign elements, even if only in whole ligands, so a solid may be favoured within a window too. Of several, the one that gains most for each of its atoms is named, though another may be more stable. All four functionals put every checked deposition from a halide, a carbonyl or RuO4 too far uphill, by about half of its enthalpy's mean size, so a lack of growth, or etching, may be false even where they agree.", "doubt": "MoO2I or MoO3 leaves as fast as its vapour pressure in the model allows at 500 to 550 and 650 °C in rev-vdW-DF2; 550 °C in r²SCAN+rVV10; 525 to 650 °C in optB88-vdW. That rate is an upper bound, and the pressure can be several powers of ten off, so any etching, onset or end of growth there is unsure. In rev-vdW-DF2 MoO2I2's dose is over 10,000 times its vapour pressure at 50 to 75 °C, so it would probably just condense there. The model doesn't let it, so any growth there may be false. In rev-vdW-DF2 at 225 to 650 °C the cycles leave over 1.5 units of adsorbed oxide on each nm². Its crowding is from DFT's layers, which from 5 or 6 units a nm² are two storeys of linked oxide, so a real face may go on oxidising. Those curves are unsure among O*, and any oxyhalides keep their footprints. Near or below the simulated amounts of N*, DFT's layers rebuild the face or react, so their saturation is unsure, and a real face may go on reacting.", "rev-vdW-DF2": {"outcomes": {"50 to 175 °C": "no growth of Mo, with solid MoN favoured", "200 to 225 °C": "no growth of Mo, with solid MoO2 favoured", "250 to 400 °C": "no growth of Mo, with solid MoO2 favoured; the precursor by itself deposits more if its residues can form MoO2", "425 to 500 °C": "self-limited growth, with solid MoO2 favoured; the precursor by itself deposits more if its residues can form MoO2", "525 to 650 °C": "self-limited growth; the precursor by itself deposits more if its residues can form MoO2"}, "°C": [100, 150, 200, 250, 300, 350, 400], "Mo in a cycle": [0, 0, 0, 0.013, 0.0099, 0.014, 0.13], "Mo from the precursor alone": [0, 0, 0.01, 0, 0, 0, 0], "the same if its residues can form solids": [0, 0, 0.016, 0.87, 4.8, 34, 220], "still_changing_in_the_last_cycle": "275 °C", "at_400_°C_where_the_cycles_give_no_growth": {"left_on_each_nm2": {"MoO2*": 8.1, "N*": 6.9, "O*": 3.8, "Mo*": 0.97}, "most_limiting_step": "2 N* → N2*, in the dose and purge of N2H4. Its barrier on the bare face is 1.91 eV. Made ten times faster both ways, it raises the growth a few cycles later from 0.13 to 2.1, the most of 31 tried that pile up no residue. Over the last 20 of 200 more cycles the mean growth is 2.1 with that haste, and 0.13 without."}}, "r²SCAN+rVV10": {"outcomes": {"50 to 200 °C": "no growth of Mo, with solid MoN favoured", "225 to 275 °C": "no growth of Mo, with solid MoO2 favoured", "300 to 425 °C": "no growth of Mo, with solid MoO2 favoured; the precursor by itself deposits more if its residues can form MoO2", "450 °C": "self-limited growth, with solid MoO2 favoured; the precursor by itself deposits more if its residues can form MoO2", "475 to 575 °C": "self-limited growth, with solid MoO2 favoured", "600 to 650 °C": "self-limited growth"}, "°C": [100, 150, 200, 250, 300, 350, 400], "Mo in a cycle": [0, 0, 0, 0, 0, 0.0094, 0.044], "Mo from the precursor alone": [0, 0, 0, 0.017, 0, 0, 0], "the same if its residues can form solids": [0, 0, 0, 0.008, 1.2, 6.9, 41], "at_400_°C_where_the_cycles_give_no_growth": {"left_on_each_nm2": {"N*": 8.2, "MoO2*": 7.8, "O*": 5.3, "Mo*": 0.56}, "most_limiting_step": "2 OH* → H2O* + O*, in the dose and purge of N2H4. Its barrier on the bare face is 0.56 eV. Made ten times faster both ways, it raises the growth a few cycles later from 0.044 to 0.4, the most of 28 tried that pile up no residue. Over the last 20 of 200 more cycles the mean growth is 0.4 with that haste, and 0.044 without."}}, "optB88-vdW": {"outcomes": {"50 to 175 °C": "no growth of Mo, with solid MoN favoured", "200 °C": "no growth of Mo, with solid MoO2 favoured", "225 to 400 °C": "no growth of Mo, with solid MoO2 favoured; the precursor by itself deposits more if its residues can form MoO2", "425 to 550 °C": "self-limited growth, with solid MoO2 favoured; the precursor by itself deposits more if its residues can form MoO2", "575 to 600 °C": "self-limited growth; the precursor by itself deposits more if its residues can form MoO2", "625 to 650 °C": "self-limited growth"}, "°C": [100, 150, 200, 250, 300, 350, 400], "Mo in a cycle": [0, 0, 0, 0.005, 0.033, 0.016, 0.087], "Mo from the precursor alone": [0, 0, 0.015, 0, 0, 0, 0], "the same if its residues can form solids": [0, 0, 0.029, 0.65, 3.8, 29, 180], "at_400_°C_where_the_cycles_give_no_growth": {"left_on_each_nm2": {"MoO2*": 8.1, "N*": 7.5, "O*": 4.0, "Mo*": 1.2}, "most_limiting_step": "2 N* → N2*, in the dose and purge of N2H4. Its barrier on the bare face is 1.94 eV. Made ten times faster both ways, it raises the growth a few cycles later from 0.087 to 1.1, the most of 30 tried that pile up no residue. Over the last 20 of 200 more cycles the mean growth is 1.1 with that haste, and 0.087 without."}}, "RPBE": {"outcomes": {"50 to 425 °C": "no growth of Mo", "450 to 650 °C": "etching"}, "°C": [100, 150, 200, 250, 300, 350, 400], "Mo in a cycle": [0, 0, 0, 0, 0, -0.012, -0.062], "Mo from the precursor alone": [0, 0, 0, 0, 0, -0.012, -0.069], "at_400_°C_where_the_cycles_give_no_growth": {"left_on_each_nm2": {"N*": 4.0, "MoO2*": 2.9, "O*": 2.2, "Mo*": 1.9}}}, "rev-vdW-DF2, if every adsorbate crowds every other": {"50 to 225 °C": "no growth of Mo, with solid MoO2 favoured", "250 to 325 °C": "self-limited growth, with solid MoO2 favoured; the precursor by itself deposits more if its residues can form MoO2", "350 °C": "self-limited growth; the precursor by itself deposits more if its residues can form MoO2", "375 to 550 °C": "no growth of Mo, with solid MoO2 favoured; the precursor by itself deposits more if its residues can form MoO2", "575 to 625 °C": "self-limited growth, with solid MoO2 favoured; the precursor by itself deposits more if its residues can form MoO2", "650 °C": "self-limited growth; the precursor by itself deposits more if its residues can form MoO2"}, "rev-vdW-DF2, if a metal atom can join or leave the film with one halogen, as at a kink": {"50 to 175 °C": "no growth of Mo, with solid MoN favoured", "200 to 225 °C": "no growth of Mo, with solid MoO2 favoured", "250 to 400 °C": "no growth of Mo, with solid MoO2 favoured; the precursor by itself deposits more if its residues can form MoO2", "425 to 500 °C": "self-limited growth, with solid MoO2 favoured; the precursor by itself deposits more if its residues can form MoO2", "525 to 650 °C": "self-limited growth; the precursor by itself deposits more if its residues can form MoO2"}}, "one_simulated_cycle": {"about": "Cycle 9 of rev-vdW-DF2's simulation at 425 °C, on each nm². Only the largest amounts are given.", "doses": [{"dose": "MoO2I2", "gases_given_off_less_taken_up": {"MoO2I2(g)": -0.45, "I2(g)": 0.42, "N2(g)": 0.14, "I(g)": 0.057}, "left_after_its_purge": {"MoO2*": 8.1, "N*": 6.2, "O*": 4.1, "Mo*": 1.1, "MoO3*": 0.065}}, {"dose": "N2H4", "gases_given_off_less_taken_up": {"H2(g)": 59000, "N2H4(g)": -30000, "N2(g)": 30000, "H2O(g)": 0.89, "NH3(g)": 0.045}, "left_after_its_purge": {"MoO2*": 7.6, "N*": 6.5, "O*": 3.8, "Mo*": 1.1, "MoO3*": 0.2}}]}, "simulated_window_up_to_400_°C": {"rev-vdW-DF2": "none", "r²SCAN+rVV10": "none", "optB88-vdW": "none", "RPBE": "none", "agreement": "No functional has one.", "rev-vdW-DF2, if every adsorbate crowds every other": "none", "rev-vdW-DF2, if a metal atom can join or leave the film with one halogen, as at a kink": "none"}}